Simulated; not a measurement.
{"formula": "Sr2CoO4", "space_group": "Cmce", "property": "band gap", "method": {"name": "HSE06, without phonons or spin–orbit coupling", "program": "dft", "known_error": "In our tests on 44 magnetic insulators of 3d metals, HSE06 missed the measured gap, mostly an edge of absorption, by 0.7 eV on average, and was usually too wide."}, "notes": ["The least direct gap is taken within one spin.", "HSE06's band edges were sought on its k-mesh, at points where the ground state's bands lie at or near their edges, and where its own levels pointed to a narrower gap. So a place that symmetry doesn't fix is usually taken from those bands, and is only rough.", "Coordinates of k are in the reciprocal axes of the conventional cell.", "The remaining notes are on the crystal's structure and ground state.", "r²SCAN+U can choose the wrong magnetic order, or give one to a crystal that really has none."], "caution": "The crystal's structure or ground state is in some doubt; see the notes after the results.", "structure": {"cell": {"a": 12.538, "b": 5.415, "c": 5.415}, "sites": [["Sr", "8d", 0.3552, 0, 0], ["Co", "4a", 0, 0, 0], ["O", "8d", 0.1585, 0, 0], ["O", "8f", 0, 0.2301, 0.2301]], "relaxed_in": "r²SCAN+U (U = 2.3 eV on Co)", "starting_structure": "a calculated one from the Alexandria database"}, "values": {"band_gap_eV": 1.75, "gap_type": "between opposite spins", "valence_top_at": "near k = (1, 0.33, 0)", "conduction_bottom_at": "Γ", "least_direct_gap_eV": 1.82, "least_direct_gap_at": "near k = (0.94, 0.37, 0)", "sizes_of_the_largest_moments_within_atomic_spheres_μB": {"Co": 2.41, "O": 0.21}}, "ground_state": {"method": "r²SCAN+U", "program": "dft", "energy_above_hull_meV_per_atom": 0, "band_gap_eV": 0.78, "magnetic_order": "ferromagnetic", "kind_of_order_is_decided_in_this_method": false}, "notes_on_the_results": {"notes": ["The valence top is in the majority spin, and the conduction bottom in the other.", "The remaining notes are on the crystal's structure and ground state.", "The crystal's relaxation began in space group C2/m with 28 atoms in the primitive cell, and ended within 0.03 Å of the higher symmetry of space group Cmce.", "The magnetic order is undecided, since the lowest states are too close to rank with confidence."]}, "run_times": {"this_property": ["HSE06 single point with band energies (14 atoms, 36 k-points, bands at 5 k-points, spin-polarised): 31 s on 16 vCPUs (AMD EPYC)."]}}